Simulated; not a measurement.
{"formula": "C7H11O15S2Sc3", "space_group": "P-1", "property": "spin–orbit splittings at the band edges", "method": {"name": "r²SCAN with spin–orbit coupling", "program": "dft", "known_error": "In our tests on 11 semiconductors with no atom heavier than tellurium, r²SCAN's split-off energies were typically 5% under the measured ones (in Carrier and Wei, arXiv:cond-mat/0403409), while its gaps are usually too narrow, and its spin splittings have had only one test against measurement (Sakano et al., arXiv:1205.3005)."}, "notes": ["The bands, and so the gap, were made self-consistent with spin–orbit coupling, with no atom moved.", "The crystal has an inversion, which with time reversal keeps every level twofold, so no band's spins are split.", "Coordinates of k are in the reciprocal axes of the conventional cell.", "The remaining notes are on the crystal's structure and ground state.", "The gap in r²SCAN+rVV10 is typically 20 to 30% too narrow, by our tests."], "values": {"r²SCAN_gap_without_the_coupling_eV": 3.8, "r²SCAN_gap_with_the_coupling_eV": 3.8, "valence_top_at": "near k = (0.25, 0.42, 0.67)", "conduction_bottom_at": "zone-boundary point k = (0.5, 0.5, 0)", "valence_spin_splitting_meV": 0, "valence_spin_splitting_coefficient_α_eV_Å": 0, "conduction_spin_splitting_meV": 0, "conduction_spin_splitting_coefficient_α_eV_Å": 0}, "structure": {"cell": {"a": 7.744, "b": 9.593, "c": 11.588, "alpha": 65.91, "beta": 81.16, "gamma": 85.2}, "sites": [["Sc", "2i", 0.0045, 0.1278, 0.3517], ["Sc", "2i", 0.0717, 0.4618, 0.88], ["Sc", "2i", 0.1494, 0.4552, 0.4102], ["H", "2i", 0.0549, 0.6989, 0.2204], ["H", "2i", 0.1091, 0.7281, 0.4599], ["H", "2i", 0.1993, 0.1315, 0.8344], ["H", "2i", 0.253, 0.9145, 0.4456], ["H", "2i", 0.2648, 0.6967, 0.7268], ["H", "2i", 0.2668, 0.4801, 0.0617], ["H", "2i", 0.3074, 0.2369, 0.3426], ["H", "2i", 0.297, 0.8565, 0.2173], ["H", "2i", 0.3141, 0.4006, 0.6252], ["H", "2i", 0.3851, 0.2652, 0.5866], ["H", "2i", 0.4947, 0.7116, 0.9141], ["C", "2i", 0.1318, 0.1171, 0.0744], ["C", "2i", 0.2367, 0.0052, 0.0302], ["C", "2i", 0.2578, 0.0305, 0.9018], ["C", "2i", 0.3116, 0.8751, 0.1175], ["C", "2i", 0.3549, 0.9267, 0.8611], ["C", "2i", 0.4019, 0.7704, 0.0749], ["C", "2i", 0.4259, 0.7945, 0.9466], ["O", "2i", 0.0462, 0.5909, 0.2446], ["O", "2i", 0.0487, 0.221, 0.9955], ["O", "2i", 0.0818, 0.6225, 0.4795], ["O", "2i", 0.1264, 0.9178, 0.4638], ["O", "2i", 0.133, 0.0979, 0.1887], ["O", "2i", 0.1407, 0.6761, 0.7422], ["O", "2i", 0.1551, 0.4795, 0.0341], ["O", "2i", 0.1865, 0.2678, 0.3603], ["O", "2i", 0.2102, 1.0037, 0.658], ["O", "2i", 0.3045, 0.3542, 0.5666], ["O", "2i", 0.3276, 0.378, 0.8169], ["O", "2i", 0.3937, 0.5713, 0.3098], ["O", "2i", 0.4638, 0.4824, 0.1366], ["O", "2i", 0.4632, 0.8289, 0.6819], ["O", "2i", 0.5006, 0.0975, 0.6342], ["S", "2i", 0.3867, 0.9655, 0.6962], ["S", "2i", 0.4868, 0.5977, 0.1827]], "relaxed_in": "r²SCAN+rVV10", "starting_structure": "a measured one from the Crystallography Open Database"}, "ground_state": {"method": "r²SCAN+rVV10", "program": "dft", "energy_above_hull_meV_per_atom": 108, "magnetic_order": "none"}, "notes_on_the_results": {"notes": ["Without the coupling, neither edge is a threefold level that lies clear of the other bands, so no split-off energy is given."]}, "run_times": {"this_property": ["r²SCAN single point, 2 runs (76 atoms): 12 s (18 k-points) and 33 s (60 k-points) on 16 vCPUs (AMD EPYC).", "r²SCAN single point with band energies, 2 runs (76 atoms, 18 k-points): 39 s (bands at 53 k-points) and 62 s (bands at 96 k-points) on 16 vCPUs (AMD EPYC).", "r²SCAN+SOC single point with band energies (76 atoms, 18 k-points, with a search for the band edges over many further k-points): 68 s on 16 vCPUs (AMD EPYC).", "Together these used 57 vCPU-minutes."]}}